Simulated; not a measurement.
{"formula": "C11H15Cl2NO6", "space_group": "P-1", "property": "band gap", "method": {"name": "HSE06, without phonons or spin–orbit coupling, but for the values that name the coupling", "program": "dft", "known_error": ""}, "notes": ["Coordinates of k are in the reciprocal axes of the conventional cell."], "structure": {"cell": {"a": 8.997, "b": 9.291, "c": 9.863, "alpha": 109.26, "beta": 106.96, "gamma": 110.44}, "sites": [["C", "2i", 0.0129, 0.1466, 0.2339], ["C", "2i", 0.205, 0.7593, 0.2309], ["C", "2i", 0.2617, 0.672, 0.302], ["C", "2i", 0.296, 0.5809, 0.7245], ["C", "2i", 0.2991, 0.6893, 0.8794], ["C", "2i", 0.3291, 0.9116, 0.2381], ["C", "2i", 0.3907, 0.3297, 0.1094], ["C", "2i", 0.4055, 0.2284, 0.9636], ["C", "2i", 0.4204, 0.1267, 0.609], ["C", "2i", 0.4567, 0.7275, 0.3859], ["C", "2i", 0.4694, 0.0263, 0.6741], ["H", "2i", 0.0149, 0.0232, 0.1947], ["H", "2i", 0.0532, 0.8447, 0.8727], ["H", "2i", 0.0596, 0.848, 0.6943], ["H", "2i", 0.1666, 0.6329, 0.8712], ["H", "2i", 0.2013, 0.4653, 0.3326], ["H", "2i", 0.2126, 0.5855, 0.6225], ["H", "2i", 0.2685, 0.2783, 0.4063], ["H", "2i", 0.2501, 0.4452, 0.6995], ["H", "2i", 0.2576, 0.2643, 0.098], ["H", "2i", 0.3425, 0.8242, 0.9002], ["H", "2i", 0.3202, 0.2256, 0.8572], ["H", "2i", 0.3624, 0.0925, 0.9397], ["H", "2i", 0.4255, 0.4623, 0.1289], ["H", "2i", 0.4864, 0.5787, 0.6447], ["H", "2i", 0.4768, 0.2206, 0.2477], ["O", "2i", 0.1479, 0.5347, 0.2975], ["O", "2i", 0.1915, 0.2911, 0.3233], ["O", "2i", 0.2866, 0.9964, 0.1774], ["O", "2i", 0.3653, 0.8929, 0.668], ["O", "2i", 0.4164, 0.6911, 0.0139], ["O", "2i", 0.4948, 0.6365, 0.4456], ["N", "2i", 0.4817, 0.6557, 0.7439], ["Cl", "2i", 0.0204, 0.3153, 0.8723], ["Cl", "2i", 0.1974, 0.0695, 0.524]], "relaxed_in": "r²SCAN+rVV10", "starting_structure": "a measured one from the Crystallography Open Database"}, "values": {"band_gap_eV": 2.37, "gap_type": "direct", "valence_top_at": "zone-boundary point k = (0.5, 0, 0)", "conduction_bottom_at": "zone-boundary point k = (0.5, 0, 0)", "least_direct_gap_eV": 2.37, "band_gap_with_spin_orbit_eV": 2.37}, "ground_state": {"method": "r²SCAN+rVV10", "program": "dft", "energy_above_hull_meV_per_atom": 274, "band_gap_eV": 1.6, "magnetic_order": "none"}, "notes_on_the_results": {"notes": ["The conduction bands are as low at the zone-boundary point k = (0.5, −0.5, 0), to within 0.01 eV.", "Spin–orbit coupling doesn't change the gap in r²SCAN on this structure, and so is taken not to change HSE06's."]}, "run_times": {"this_property": ["HSE06 single point with band energies (70 atoms, 18 k-points, bands at 7 k-points): 75 s on 32 vCPUs (Intel Xeon).", "r²SCAN single point, 2 runs (70 atoms): 11 s (18 k-points) and 26 s (80 k-points) on 16 vCPUs (Intel Xeon).", "r²SCAN single point with band energies, 2 runs (70 atoms, 18 k-points): 32 s (bands at 62 k-points) and 42 s (bands at 81 k-points) on 16 vCPUs (Intel Xeon).", "r²SCAN+SOC single point with band energies (70 atoms, 18 k-points, with a search for the band edges over many further k-points): 2.5 min on 16 vCPUs (Intel Xeon).", "Together these used 1.8 vCPU-hours.", "Of these, the runs added for a study of the band edges with spin–orbit coupling (methods run: r²SCAN, r²SCAN+SOC) used 70 vCPU-minutes.", "A calculation may also rest on runs that weren't added for it."]}}